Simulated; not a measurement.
{"formula": "Sr2Cu2SeSF2", "space_group": "P4mm", "property": "elastic stiffness", "method": {"name": "r²SCAN, from the stresses under strains of about 1% with the atoms relaxed, at 0 K", "program": "dft", "known_error": "In our tests of r²SCAN on semiconductors and insulators without moments, the bulk modulus was typically 6% from the measured one (167 crystals), and the shear modulus 4%, mostly too high (57)."}, "notes": ["The constants are the independent ones, in Voigt's notation, with x along a and y in the plane of a and b.", "The first three moduli are a polycrystal's, as Hill's means of Reuss's and Voigt's bounds, and they give the sound speeds and the Debye temperature. The hydrostatic bulk modulus is a single crystal's, in the limit of zero pressure. The minimum conductivity is Cahill's estimate of what vibrations alone would carry in the same solid fully disordered, at high temperature, and isn't the crystal's.", "An elastically stable crystal can still have unstable vibrations.", "The remaining notes are on the crystal's structure and ground state.", "r²SCAN puts Cu's and Ag's filled d levels too high, so such a compound's gap is typically 0.6 to 1.1 eV too narrow, and can close."], "values": {"bulk_modulus_GPa": 69.9, "shear_modulus_GPa": 33.9, "young_modulus_GPa": 87.5, "poisson_ratio": 0.29, "elastically_stable": true, "elastic_constants_GPa": {"C11": 136, "C12": 31.1, "C13": 50.9, "C33": 94.2, "C44": 37.2, "C66": 24.1}, "density_g_per_cm3": 5.36, "hydrostatic_bulk_modulus_GPa": 69.6, "bulk_modulus_bounds_GPa": [69.6, 70.3], "shear_modulus_bounds_GPa": [32.4, 35.3], "universal_anisotropy_index": 0.45, "bulk_over_shear_modulus": 2.07, "young_moduli_along_x_y_z_GPa": [109, 109, 63.2], "linear_compressibilities_along_x_y_z_per_TPa": [4.09, 4.09, 6.2], "longitudinal_sound_speed_km_per_s": 4.63, "transverse_sound_speed_km_per_s": 2.51, "mean_sound_speed_km_per_s": 2.8, "debye_temperature_K": 322, "minimum_lattice_thermal_conductivity_W_per_m_K": 0.8}, "structure": {"cell": {"a": 3.991, "c": 8.773}, "sites": [["Sr", "1a", 0, 0, 0], ["Sr", "1b", 0.5, 0.5, 0.3293], ["Cu", "2c", 0.5, 0, 0.6815], ["Se", "1a", 0, 0, 0.5036], ["S", "1b", 0.5, 0.5, 0.8316], ["F", "2c", 0.5, 0, 0.164]], "relaxed_in": "r²SCAN", "starting_structure": "a calculated one from the Open Quantum Materials Database"}, "ground_state": {"method": "r²SCAN", "program": "dft", "energy_above_hull_meV_per_atom": 2, "magnetic_order": "none"}, "run_times": {"this_property": ["r²SCAN relaxation in a fixed cell for the elastic constants (8 atoms, 128 k-points, 5 steps): 17 s on 16 vCPUs (AMD EPYC).", "r²SCAN relaxation in a fixed cell for the elastic constants, 4 runs (8 atoms, 128 k-points): from 23 s (3 steps) to 49 s (5 steps) on 4 vCPUs (AMD EPYC), summing to 2.6 min.", "Together these used 15 vCPU-minutes."]}}